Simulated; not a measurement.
{"formula": "V12Al3Ge", "space_group": "Pmmm", "property": "magnetic moments under pressure", "method": {"name": "r²SCAN, from cells of slightly less and more volume with the shape and atoms relaxed, at 0 K", "program": "dft", "known_error": "In our tests of r²SCAN on three strongly magnetic metals, the net moment's fall with pressure was within 12% of the measured one in two of them, but three times too small in YFe₂, and in 29 crystals whose d ln m/d ln V was 1 or more, another meta-GGA found no magnetic order in half, and typically differed by a factor of two in the rest."}, "notes": ["The remaining notes are on the crystal's structure and ground state.", "r²SCAN can give a metal moments that are too large, or that the real one lacks, and can choose the wrong order."], "caution": "Some of these results are doubtful; see the notes after them.", "values": {"log_moment_slope_with_log_volume": 7.31, "hydrostatic_bulk_modulus_GPa": 130}, "structure": {"cell": {"a": 4.787, "b": 4.79, "c": 9.639}, "sites": [["V", "2m", 0, 0.2495, 0], ["V", "2n", 0, 0.251, 0.5], ["V", "2s", 0.5, 0, 0.1272], ["V", "2s", 0.5, 0, 0.3745], ["V", "4x", 0.2521, 0.5, 0.2538], ["Al", "1f", 0.5, 0.5, 0], ["Al", "2q", 0, 0, 0.2523], ["Ge", "1h", 0.5, 0.5, 0.5]], "relaxed_in": "r²SCAN", "starting_structure": "a calculated one from the Alexandria database"}, "ground_state": {"method": "r²SCAN", "program": "dft", "energy_above_hull_meV_per_atom": 78, "magnetic_order": "antiferromagnetic"}, "notes_on_the_results": {"notes": ["With 2% less and more volume (steps of 0.02 in ln V), and the shape and atoms relaxed, in the same magnetic order, the pressure changes by +2.54 and −2.68 GPa, which is a bulk modulus of 130 GPa. Each 1% of volume changes a by 0.29%, b by 0.37% and c by 0.34%.", "The integral of the spin density's size, which is 0.64 μB per atom, changes by −17.41% when squeezed and by +11.84% when stretched, so d ln m/d ln V is 7.31.", "Its elastic constants didn't settle whether the structure is mechanically stable, and these results are for it with its symmetry kept.", "The remaining notes are on the crystal's structure and ground state.", "In its magnetic order, a distortion strains the crystal by up to 0.5% and shifts atoms by up to 0.08 Å, which is averaged out in the structure that is given."]}, "run_times": {"this_property": ["r²SCAN relaxation in a fixed cell, 9 runs (16 atoms, 432 k-points, spin-polarised): from 4.2 min to 10 min (both of those: 6 steps) on 16 vCPUs, summing to 65 min."]}}